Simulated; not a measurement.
{"formula": "Ba3MgIr2O9", "space_group": "P6_3/mmc", "property": "pair of antisites", "of": {"defect": "two of Ba, Ir and Mg on each other's sites", "charge": 0}, "method": {"name": "r²SCAN supercell, relaxed in a fixed cell", "program": "dft", "known_error": "It wasn't checked against measurement; in our tests larger cells changed it by up to 0.52 eV, and may change it by more where the two atoms aren't neighbours or leave their sites."}, "notes": ["The values leave out spin–orbit coupling.", "The remaining notes are on the crystal's structure and ground state.", "Without a U, r²SCAN can turn an insulating oxide or halide with moments into a metal.", "The magnetic orders were compared without spin–orbit coupling, which is strong on Ir, and can change which is lowest.", "r²SCAN can give a metal moments that are too large, or that the real one lacks, and can choose the wrong order."], "caution": "The crystal's structure or ground state is in some doubt; see the notes after the results.", "structure": {"cell": {"a": 5.759, "c": 14.18}, "sites": [["Ba", "2b", 0, 0, 0.25], ["Ba", "4f", "1/3", "2/3", 0.0849], ["Mg", "2a", 0, 0, 0], ["Ir", "4f", "1/3", "2/3", 0.6602], ["O", "6h", 0.5099, 0.0198, 0.25], ["O", "12k", 0.1728, 0.3456, 0.5832]], "relaxed_in": "r²SCAN", "starting_structure": "a calculated one from the Materials Project"}, "values": {"energy_to_exchange_two_nearby_atoms_eV": null}, "ground_state": {"method": "r²SCAN", "program": "dft", "energy_above_hull_meV_per_atom": 6, "magnetic_order": "antiferromagnetic"}, "notes_on_the_results": {"notes": ["Its energy isn't settled. The crystal itself has a lower form, into which the defect lets it relax. With both atoms back on their own sites, the supercell of 120 atoms relaxes to 4 meV per atom under the crystal, or 0.46 eV in all. There Ir has moved furthest, by 0.09 Å, and to within 0.1 Å the space group is P6_3/mmc. In a metal, so small a gain may come from the sampling of k-points. It changes the moments of atoms over 5.6 Å away by up to 0.4 μB, so the supercell has left the crystal's magnetic state. In a supercell of 120 atoms that repeats every 11.5 Å, the calculation gave 1.92 eV for the exchange of Ir–Mg (4.03 Å). The swap is set against the supercell relaxed without it, which lies 0.46 eV under the undistorted crystal. The cell's net moment changed by 4.15 μB. A lone swap's energy in this crystal may be very different, so nothing here counts as a value. A learned potential (PET-OMat) gave DFT its first guess.", "The remaining notes are on the crystal's structure and ground state.", "Spin–orbit coupling takes the ground state's density of states at the Fermi level from 0.18 to 0.54 per eV per atom. So large a change may come from a sharp peak, and is then unreliable.", "By the formula's charges, its Ir has four 5d electrons, and in an octahedron spin–orbit coupling usually leaves such an ion with no moment (J = 0). So the real crystal may well have no moments on Ir, and no order of them. In our tests K₂OsBr₆ and Ba₂YIrO₆ kept their moments even with the coupling, though both are really non-magnetic (Warzanowski et al., doi:10.1103/PhysRevB.108.125120, 2023; and Hammerath et al., arXiv:1707.06027, 2017).", "Spin–orbit coupling takes the ground state's largest spin moment from 0.34 to 0.23 μB."]}, "run_times": {"this_property": ["Choice of a supercell: 1 s on 16 vCPUs (Intel Xeon).", "The learned potential PET-OMat, relaxations of a supercell with an antisite pair (120 atoms, 6 defect positions): 1.9 min on 16 vCPUs (Intel Xeon).", "r²SCAN relaxation in a fixed cell, 5 runs (120 atoms, 16 k-points, spin-polarised): from 5.0 min (7 steps) to 9.8 min (9 steps) on 16 vCPUs (AMD EPYC), summing to 36 min.", "r²SCAN single point, 6 runs (spin-polarised): from 34 s (60 atoms, 32 k-points) to 13 min (120 atoms, 96 k-points) on 16 vCPUs (AMD EPYC), summing to 33 min.", "Together these used 19 vCPU-hours.", "Its runs, timed or not, include those on the perfect crystal."]}}